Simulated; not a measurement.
{"formula": "GaAl7O12", "space_group": "R-3", "property": "point defect", "of": {"defect": "O vacancy", "site": ["O", "18f", 0.0025, 0.1565, 0.2523]}, "method": {"name": "DD-RSH-CAM supercell at one k-point, with the atoms relaxed from where r²SCAN left them after a search in PBEsol, and corrected for its size, with r²SCAN's changes of energy in a larger supercell of 160 atoms", "program": "VASP 6.6.1, with our DFT code for the band gap and the permittivities, and pydefect 0.10.1 for the correction", "known_error": "Seven anion vacancies' levels were 0.2 eV from measured ones on average; those tests had no larger supercell and no relaxation in the hybrid."}, "notes": ["An element's sites are numbered in the order in which the structure lists them.", "The remaining notes are on the crystal's structure and ground state.", "The gap in r²SCAN is typically 20 to 30% too narrow, by our tests."], "caution": "Some of these results are doubtful; see the notes after them.", "values": {"host_band_gap_eV": 9.38, "stable_charges": [2, 1, 0, -2], "further_charges_may_be_stable": true, "transition_levels": [{"charges": "+2/+1", "above_valence_band_eV": 4.78, "below_conduction_band_eV": 4.6}, {"charges": "+1/0", "above_valence_band_eV": 5.33, "below_conduction_band_eV": 4.05}, {"charges": "0/-2", "above_valence_band_eV": 8.6, "below_conduction_band_eV": 0.79}], "capture_of_a_carrier": {"charge_before": 1, "captures": "hole", "zero_phonon_line_eV": 4.78, "relaxation_energy_eV": 1.57, "mean_phonon_energy_meV": 72, "huang_rhys_factor": 22.0, "classical_barrier_to_nonradiative_capture_eV": 1.64, "emission_peak_if_radiative_eV": 3.21, "emission_width_at_300_K_eV": 0.84}}, "structure": {"cell": {"a": 9.575, "c": 13.056}, "sites": [["Ga", "6c", 0, 0, 0.1435], ["Al", "6c", 0, 0, 0.3511], ["Al", "18f", 0.0017, 0.5011, 0.1475], ["Al", "18f", 0.0024, 0.5004, 0.3514], ["O", "18f", 0.0005, 0.347, 0.7513], ["O", "18f", 0.0025, 0.1565, 0.2523], ["O", "18f", 0.0138, 0.179, 0.5833], ["O", "18f", 0.0139, 0.8276, 0.0815]], "relaxed_in": "r²SCAN", "starting_structure": "an ordered model of a disordered alloy, made by putting other elements into a structure from the Materials Project or the Crystallography Open Database and relaxing it with the learned potential PET-OMat"}, "ground_state": {"method": "r²SCAN", "program": "our DFT code", "energy_above_hull_meV_per_atom": 8, "magnetic_order": "none"}, "notes_on_the_results": {"notes": ["Charges from +2 to −2 were calculated, in a supercell of 80 atoms whose images lie 9.6 Å apart. There, at one mean-value k-point, away from Γ, VASP relaxed 23 defect structures with PBEsol, and then, with r²SCAN, the best at each charge that the defect held. A relaxation stops, often at its first step in the second functional, once it is predicted to gain under 4 meV more in the first or 8 meV in the second, and that gain is counted. One that runs out of steps may have up to 50 meV left. The size correction (after Kumagai and Oba) uses a static permittivity of 9.6 to 12.0 by axis. Each of three sites of O had its own search through the charges. The numbers here are for the site O2, on which the defect costs least in r²SCAN, to within 0.1 eV, in mid-gap. Of the four sites that O has, only three were calculated.", "VASP then relaxed the perfect cell and five of the defect's structures in DD-RSH-CAM, on the same lattice. The perfect cell's atoms moved by up to 0.01 Å, which gained 0.02 eV, and the defect's structures were given the same moves beforehand. The valence-band top is the perfect cell's highest level, moved by r²SCAN's step from its k-point to the true top. The gap of 9.38 eV is DD-RSH-CAM's by our DFT code on r²SCAN's structure, plus the 0.05 eV by which relaxing widened it at the cell's k-point. DD-RSH-CAM's share of exact exchange falls from 100% at short range to 32% at long range, which is the inverse of the crystal's electronic permittivity, and is half way between at 0.3 Å.", "With r²SCAN, VASP also relaxed the states that are stable or nearly so in a larger supercell, of 160 atoms whose images lie 11.9 Å apart, and corrected them likewise. That changed their energies by 0.00 eV at +2, −0.03 eV at +1, −0.04 eV at 0, −0.02 eV at −1 and −0.08 eV at −2. DD-RSH-CAM wasn't run in that cell, and its energies at those charges are given the same changes.", "As the Fermi level rises through the gap, the defect's charge seems to go from +2 to +1, then 0, then −2. (+2/+1) lies 4.78 eV above the valence-band top and 4.60 eV below the conduction-band bottom. (+1/0) lies 5.33 eV above the valence-band top and 4.05 eV below the conduction-band bottom. (0/−2) lies 8.60 eV above the valence-band top and 0.79 eV below the conduction-band bottom. It takes more than one electron at once, but there the charge −1 lies 0.02 eV higher, so near that a negative U isn't shown.", "Counting from the valence-band top, the study from r²SCAN's energies, in HSE06's gap of 7.4 eV, has (+2/+1) at 3.44 eV; (+1/0) at 4.00 eV; (0/−1) at 7.19 eV; (−1/−2) at 7.28 eV. That puts (+2/+1) 3.96 eV, (+1/0) 3.40 eV, (0/−1) 0.21 eV and (−1/−2) 0.13 eV below HSE06's conduction-band bottom.", "At a charge of +2, its 3 nearest Al (at first 1.85 to 1.97 Å away) move about 0.3 Å outwards, and its nearest Ga (at first 2.05 Å away) moves about 0.15 Å outwards. At a charge of +1, with one unpaired electron, its 3 nearest Al (at first 1.85 to 1.97 Å away) move about 0.15 Å outwards, and its nearest Ga (at first 2.05 Å away) moves about 0.05 Å outwards. At a charge of 0, its 3 nearest Al (at first 1.85 to 1.97 Å away) move by under 0.05 Å on average, and its nearest Ga (at first 2.05 Å away) moves about 0.15 Å inwards. At a charge of −2, its 3 nearest Al (at first 1.85 to 1.97 Å away) move by up to 0.5 Å inwards, and its nearest Ga (at first 2.05 Å away) moves about 0.05 Å outwards.", "The defect's own relaxation in DD-RSH-CAM gained 0.02 eV at +2, 0.03 eV at +1, 0.02 eV at 0, 0.03 eV at −1 and 0.05 eV at −2.", "At a charge of +1 the defect can capture a hole from the valence-band top, which frees 4.78 eV. The atoms then move, by 1.9 amu^½ Å in mass-weighted distance, and give 1.57 eV to phonons, so the emission peaks at 3.21 eV. Of that relaxation, 0.49 eV is the correction for the cell's size, mostly for the ions' polarisation beyond it. The motion and its forces are only those within the cell. By the forces that set off that motion, the phonons' mean energy is 72 meV, and so the Huang–Rhys factor is 22. That makes the band 0.79 eV wide at half its height in the cold, and 0.84 eV at 300 K. The two states' parabolas cross 1.6 eV up, which is the classical barrier to capture without light. Any error in DD-RSH-CAM's gap passes into these energies. Stiff modes rule the phonons' mean energy, so the Huang–Rhys factor is a lower bound. This hybrid's light wasn't checked against measurement.", "The levels on the other sites are only for information, and are from r²SCAN's energies in the first supercell, counted from HSE06's valence-band top. On O1 it costs 0.15 eV more in mid-gap, and has (+2/+1) at 3.61 eV; (+1/0) at 4.26 eV. On O3 it costs 0.12 eV more in mid-gap, and has (+2/+1) at 3.55 eV; (+1/0) at 4.21 eV.", "The study in r²SCAN has these doubts, which the hybrid hasn't tested. A separate search, for the crystal's neutral vacancies, which our DFT code relaxed from a learned potential's guesses, found this defect lower without the larger supercell, with a formation energy at the valence-band top of 2.75 eV at a charge of 0, though perhaps on another site. So a stable charge or a level may be missing or wrong here.", "In the study in r²SCAN, the last electron at a charge of −2 is bound hardly more deeply, if at all, than one that traps itself in the perfect crystal, which gains 0.56 eV with its self-interaction avoided. So it may belong or pass to the host, and that charge may not be stable. In our tests on nine oxides of Zn, Cd or main-group metals, DD-RSH-CAM's gap was always wider than the measured one, by 0.7 eV on average. So this gap may be too wide, and levels may lie nearer one edge or both than is given."]}, "run_times": {"this_property": ["Our DFT code, r²SCAN DFPT permittivity and Born charges with their ground state (40 atoms, 32 k-points, further k-points of its own for the field's response): 16 s on 16 vCPUs (AMD EPYC).", "Our DFT code, RPA@r²SCAN dielectric matrix at one q-point with its ground state (40 atoms, 4 k-points, 1,442 empty bands, 150 eV screening cutoff): 44 s on 16 vCPUs (AMD EPYC).", "Our DFT code, DD-RSH-CAM single point (40 atoms, 3×3×3 k-mesh): 61 s on 16 vCPUs (AMD EPYC).", "Our DFT code, DD-RSH-CAM's screened stand-in single point with band energies (40 atoms, 3×3×3 k-mesh, bands at 4 k-points): 2.1 min on 16 vCPUs (AMD EPYC).", "Our DFT code, r²SCAN single point (40 atoms, 32 k-points): 21 s on 4 vCPUs (AMD EPYC 7R32).", "Our DFT code, HSE06 single point with band energies (40 atoms, 3×3×3 k-mesh, bands at 4 k-points): 71 s on 16 vCPUs (AMD EPYC 9R45).", "Our DFT code, r²SCAN single point with band energies (40 atoms, 54 k-points, bands at 4 k-points): 31 s on 4 vCPUs (AMD EPYC 7R43).", "Our DFT code, r²SCAN DFPT Γ-point phonons, permittivity and Born charges with their ground state (40 atoms, 32 k-points, further k-points of its own for the field's response): 69 s on 16 vCPUs (AMD EPYC).", "pydefect, finite-size charge corrections, 35 runs: 2 to 4 s each on 4 vCPUs (AMD EPYC), summing to 87 s.", "Its runs, timed or not, include those on the perfect crystal, and the semilocal search for the defect's structures."]}}